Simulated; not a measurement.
{"formula": "BaVO3", "space_group": "C222_1", "property": "band gap and magnetic moments under pressure", "method": {"name": "r²SCAN+U (U = 1 eV on V), from cells of slightly less and more volume with the shape and atoms relaxed, at 0 K", "program": "dft", "known_error": "In our tests of r²SCAN on nine mostly stiff crystals without moments, the gap's dE/d ln V was on average 1.0 eV from the measured one and its dE/dP 7 meV per GPa, though a soft crystal's error per GPa can be many times that, and those tests say nothing of a magnet's slopes."}, "notes": ["The remaining notes are on the crystal's structure and ground state.", "r²SCAN+U can choose the wrong magnetic order, or give one to a crystal that really has none.", "A U can give moments to a compound with one d electron that really has none, as it does the metal SrVO₃, and VO₂, whose ions really pair."], "caution": "The crystal's structure or ground state is in some doubt; see the notes after the results.", "structure": {"cell": {"a": 5.722, "b": 9.78, "c": 13.829}, "sites": [["Ba", "4b", 0, 0.0028, 0.25], ["Ba", "8c", 0.0038, 0.3347, 0.4045], ["V", "4a", 0.0101, 0, 0], ["V", "8c", 0.0035, 0.3336, 0.6541], ["O", "4b", 0, 0.5197, 0.25], ["O", "8c", 0.0151, 0.1549, 0.5782], ["O", "8c", 0.2182, 0.2565, 0.7466], ["O", "8c", 0.2325, 0.4066, 0.9163], ["O", "8c", 0.243, 0.0855, 0.0793]], "relaxed_in": "r²SCAN+U (U = 1 eV on V)", "starting_structure": "a calculated one from the Alexandria database"}, "values": {"gap_slope_with_pressure_meV_per_GPa": -46.7, "gap_slope_with_log_volume_eV": 5.69, "least_direct_gap_slope_with_log_volume_eV": 6.44, "log_moment_slope_with_log_volume": 0.16, "hydrostatic_bulk_modulus_GPa": 122}, "ground_state": {"method": "r²SCAN+U", "program": "dft", "energy_above_hull_meV_per_atom": 42, "band_gap_eV": 0.67, "magnetic_order": "ferromagnetic", "kind_of_order_is_decided_in_this_method": false}, "notes_on_the_results": {"notes": ["With 2% less and more volume (steps of 0.02 in ln V), and the shape and atoms relaxed, in the same magnetic order, the pressure changes by +2.65 and −2.22 GPa, which is a bulk modulus of 122 GPa. Each 1% of volume changes a by 0.40%, b by 0.29% and c by 0.31%.", "The r²SCAN+U gap changes by −111 meV when squeezed and by +116 meV when stretched, so dE/d ln V is 5.69 eV and dE/dP is −46.7 meV per GPa.", "The least direct gap changes by −123 meV when squeezed and by +135 meV when stretched, so its dE/d ln V is 6.44 eV and its dE/dP is −52.9 meV per GPa.", "The integral of the spin density's size, which is 0.24 μB per atom, changes by −0.35% when squeezed and by +0.30% when stretched, so d ln m/d ln V is 0.16. The net moment doesn't change.", "The remaining notes are on the crystal's structure and ground state.", "The lowest calculated mixture of competing phases rests on the fitted energy of V, with which that metal's compounds are usually off by 0.1 eV for each of its atoms, and seldom by over 0.3. Alloys and other metal-rich compounds of V are left out in r²SCAN+U, and one of them might lower the mixture.", "The magnetic order is undecided, since the lowest states are too close to rank with confidence.", "The gap depends on the order: in r²SCAN+U and on the same k-points, another state, with opposed spins and no net moment, has a gap that is 0.32 eV wider."]}, "run_times": {"this_property": ["r²SCAN+U relaxation in a fixed cell, 6 runs (30 atoms, 147 k-points, spin-polarised): from 1.8 min (1 step) to 7.2 min (7 steps) on 16 vCPUs (Intel Xeon), summing to 29 min.", "r²SCAN+U single point with band energies, 3 runs (30 atoms, 147 k-points, bands at 53 k-points, spin-polarised): 1.8 to 2.4 min each on 16 vCPUs (Intel Xeon), summing to 6.3 min.", "Together these used 9.4 vCPU-hours."]}}